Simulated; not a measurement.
{"property": "XPS core-level shifts at a defect", "host": "silicon", "formula": "Si", "space_group": "Fd-3m", "defect": "an interstitial Na", "symbol": "Na_i(+1)", "charge": 1, "series": ["Core-level shifts of the host's atoms around an interstitial guest in silicon"], "method": "Every value is calculated by DFT, and not measured, in the plane-wave PAW program VASP 6.6.1. The cell has 216 sites, on a lattice from r²SCAN in our DFT code, with one mean-value k-point, a cutoff of 320 eV, a finer grid for the density than usual and the PAW files Na_pv and Si_GW. The start is the lowest state of this charge in an earlier search of many sites, shapes and spins, in r²SCAN and HSE06. Its relaxation is in the meta-GGA r²SCAN, as a closed shell. That state's bonds, charges and core levels are used to choose at most three atoms, within 5.5 Å of the defect. On that structure, r²SCAN, the screened hybrid HSE06 and the GGA PBEsol give each one's binding energy as the difference of two total energies (ΔSCF), without and with a whole core hole. Its electron leaves the cell, the valence electrons relax, and the atoms and the other core electrons are held. The hole has no spin, and there is no spin–orbit coupling. Such an energy holds a constant of the PAW file, so only its shift is given, from a reference in the same supercell. Our own code aligns each cell with the perfect one by its far atoms' core levels, and takes out the potential of a charged defect's images, as Kumagai and Oba's point charges (Phys. Rev. B 89, 195205) in the crystal's calculated static permittivity. The warm-ups start from neutral atoms' density, which in a charged cell draws a harmless warning from VASP's mixer (BRMIX).", "definitions": "A positive shift is to a higher binding energy. It's that between two peaks of one sample, with one Fermi level, in the limit of few defects. A defect that moves the Fermi level also moves all the peaks together, which isn't counted. A charged defect's own potential is counted, with no screening by free carriers or by a nearby defect of the other sign. The initial-state part is from the Kohn–Sham core level in the ground state, and the screening part is the rest, which is negative where the electrons screen the hole better than at the reference. The final state is the one that an SCF with a closed shell reached, and there are no satellites, widths or intensities. Few atoms lie beside a dilute defect, so a shift doesn't show that its peak could be seen. A small v is a vacancy.", "lab_check": "This method missed its lab check, whose mark was a mean miss of 25%. On 36 shifts of a host's atom with one or two known bonds changed, r²SCAN's mean miss was 0.63 eV, or 56% of the measured shifts' mean size (59% in HSE06 and 52% in PBEsol). Of the 34 that were measured at 0.3 eV or more, it gave 33 the right sign and 1 almost no shift, but it gave the smaller shift of Si–H in silicon the wrong sign. All are lines of O, C, Si, Ge or As, so no metal's line was checked, and none was measured at a lone defect in a bulk crystal. They are of the same bond at a surface, at an interface or in a film, where its strain, screening and charge differ. Our shift was too large in 13 of the 14 where our defect was charged (mostly O–H), and too small in 15 of the 22 where it was neutral. On 6 shifts between two forms of a guest, mostly in heavily doped or implanted samples, r²SCAN's mean miss was 2.55 eV (89%), with every sign right. Most of that miss is from two shifts in SiO₂ between forms of opposite charge, which it made about 2.5 times too large.", "known_error": "In our tests in r²SCAN, a cell about twice as large moved 35 shifts at 16 charged defects by a mean 0.02 eV (1.5% of their mean size) and at most 0.08, and 12 shifts at 6 neutral ones by a mean 0.04 eV (6%) and at most 0.15, at a deep defect in silicon. A cutoff of 600 eV with harder PAW files for the light elements moved 20 shifts by a mean 0.01 eV (0.7%). Like atoms' core levels in the perfect cells differ by up to 0.04 eV, and mostly by under 0.01, so a shift of under 0.1 eV means little. Searching 61 defects again, with three times the random moves, found a lower state at 7 of their 183 stable charges (4%).", "notes": ["Na's own line isn't given, as this defect is the reference for Na's other forms in this crystal.", "With one k-point, atoms that should be alike beside a deep defect in silicon can differ in their places and shifts, and the most shifted of them is the one given. ", "In our tests on a few gas molecules, the frozen core of this PAW file for Si made Si 2p shifts about 10% larger than all-electron ΔSCF's in PySCF with bonds to F or Cl, and about 20% with bonds to O."], "lines": [{"line": "Si 2p", "atom": "Si2", "which": "the Si whose bonds the defect changes most, or one of several such, which is on or near a site of its own, 2.5 Å from the nearest part of the defect", "neighbours_in_r²SCAN": "4 Si at 2.32 to 2.44 Å and 1 Na at 2.50 Å", "against": "the line of Si in the perfect crystal", "shift_eV": {"r²SCAN": 0.5, "HSE06": 0.52, "PBEsol": 0.48}, "agreement_between_methods": "The three methods agree on the sign. They span 0.04 eV, or 8% of their mean size.", "parts_in_r²SCAN_eV": {"initial_state": 0.56, "screening": -0.06}, "alignment_and_images_included_in_r²SCAN_eV": 0.24, "reference_sites_in_r²SCAN": [{"neighbours": "4 Si at 2.36 Å"}]}], "structure_in_r²SCAN": {"shape": "One Na lies between the sites, with 10 Si at 2.50 to 2.78 Å.", "largest_force_eV_per_Å": 0.01, "triplet_above_the_closed_shell_at_this_structure_and_k_point_eV": 1.08, "nearest_and_most_shifted_atoms": {"columns": "atom, x, y and z (Å from the defect's middle), and initial-state shift (eV; Si 2p) from its own site in the perfect crystal, or for one of the defect's own atoms from its reference", "rows": ["Na1 0.000 0.000 0.000 –", "Si2 1.446 -1.444 -1.446 +0.56", "Si3 1.445 1.448 1.445 +0.56", "Si4 -1.445 1.447 -1.446 +0.56", "Si5 -1.448 -1.444 1.448 +0.56", "Si6 -0.002 -2.776 0.000 +0.44", "Si7 -0.001 0.000 -2.778 +0.44", "Si8 2.778 0.002 0.001 +0.44", "Si9 -0.002 0.002 2.778 +0.44", "Si10 -2.778 0.001 0.000 +0.44", "Si11 -0.001 2.780 0.000 +0.44", "Si12 1.371 -4.100 1.372 +0.25", "Si13 1.371 -1.371 4.102 +0.25", "Si14 1.372 1.373 -4.101 +0.25", "Si15 4.102 -1.372 1.373 +0.25", "Si16 -1.373 -4.102 -1.372 +0.25"]}, "primitive_cell_Å": ["0.0000 2.7221 -2.7221", "-2.7221 -2.7221 0.0000", "0.0000 2.7221 2.7221"], "supercell_matrix": [[-3, -6, -3], [-3, 0, 3], [-3, 0, -3]], "nearest_image_Å": 16.3}, "run_times": ["r²SCAN relaxation in VASP, with core levels and a triplet's single point (217 atoms): 602 s on 16 vCPUs (AMD EPYC).", "r²SCAN relaxation of the perfect cell in VASP, with core levels (216 atoms): 389 s on 16 vCPUs (AMD EPYC).", "r²SCAN single point in VASP, and its Bader charges in critic2 (216 atoms): 1,097 s on 16 vCPUs (AMD EPYC).", "r²SCAN single points without a core hole and with each, in VASP, from a semilocal warm-up, 2 runs (216 to 217 atoms): 558 to 573 s each on 16 vCPUs (AMD EPYC).", "HSE06 single point without a core hole, in VASP, from a semilocal warm-up, 2 runs (216 to 217 atoms): 643 to 1,263 s each on 16 vCPUs (AMD EPYC, Intel Xeon).", "HSE06 single point with a core hole, in VASP, from a semilocal warm-up, 2 runs (216 to 217 atoms): 1,103 to 1,467 s each on 16 vCPUs (AMD EPYC).", "PBEsol single points without a core hole and with each, in VASP, from a semilocal warm-up, 2 runs (216 to 217 atoms): 332 to 772 s each on 16 vCPUs (AMD EPYC).", "PBEsol single point without a core hole, in VASP, from a semilocal warm-up (216 atoms): 176 s on 16 vCPUs (AMD EPYC)."]}